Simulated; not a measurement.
{"formula": "CsKTeF6", "space_group": "P3", "property": "relaxed structure and formation energy", "method": {"name": "r²SCAN", "program": "dft", "known_error": "On oxides and halides in our tests, it missed measured formation enthalpies by 0.07 eV per atom and volumes by 1% on average. Its competing phases and elements may have used any of our builds. Put on one zero, their energies agreed within 0.13 meV per atom in nine of ten, but about one magnetic run in fifty ended in another state."}, "notes": ["A learned potential took the relaxation's first steps, and DFT finished it. No distortion of lower symmetry was looked for, except any that an order of spins or orbitals brings, so the crystal may be unstable against one.", "The values with spin–orbit coupling rest on a further run, with no atom moved. All the others leave it out.", "The hull is built from a list of measured and predicted phases of these elements, in the same method. Most of those were relaxed by a learned potential and then loosely by DFT, which in a few left the potential's cell as it was.", "A label such as F1 counts that element's sites, in the structure's order.", "The formation energy is relative to bcc Cs, bcc K, trigonal Te and F₂ molecules.", "Our list of phases has no other structure of this formula, so none was compared.", "The gap of a halide in r²SCAN is typically 25 to 35% too narrow, by our tests.", "With spin–orbit coupling a gap in r²SCAN is usually too narrow, so it needn't be nearer the real one than the gap without."], "structure": {"cell": {"a": 6.729, "c": 4.592}, "sites": [["Cs", "1a", 0, 0, 0], ["K", "1b", "1/3", "2/3", 0.3734], ["Te", "1c", "2/3", "1/3", 0.4194], ["F", "3d", 0.3333, 0.043, 0.53], ["F", "3d", 0.4726, 0.3773, 0.138]], "relaxed_in": "r²SCAN", "before_relaxation": {"source": "a calculated one from the Alexandria database", "space_group": "P3", "cell": {"a": 6.743, "c": 4.977}, "sites": [["Cs", "1a", 0, 0, 0], ["K", "1b", "1/3", "2/3", 0.4266], ["Te", "1c", "2/3", "1/3", 0.433], ["F", "3d", 0.3401, 0.0503, 0.5677], ["F", "3d", 0.4676, 0.3818, 0.1729]]}}, "values": {"formation_energy_eV_per_atom": -2.631, "energy_above_hull_meV_per_atom": 32, "cohesive_energy_eV_per_atom": 3.64, "band_gap_eV": 5.28, "gap_is_direct": false, "least_direct_gap_eV": 5.39, "density_g_per_cm3": 3.81, "volume_Å3_per_atom": 20.01, "magnetic_order": "none", "formation_energy_with_spin_orbit_eV_per_atom": -2.622, "band_gap_with_spin_orbit_eV": 5.13, "least_direct_gap_with_spin_orbit_eV": 5.25, "dimensions_of_bonding": 3, "is_polar": true, "nearest_neighbours_Å": {"Te–F": 1.96, "K–F": 2.63, "Cs–F": 2.98}, "neighbours": {"Cs": "9 F (3 at 2.98, 3 at 3.02 and 3 at 3.22 Å)", "K": "6 F (3 at 2.63 and 3 at 2.77 Å)", "Te": "6 F (3 at 1.96 and 3 at 2.17 Å)", "F1": "1 Te at 2.17 Å, 1 K at 2.63 Å and 2 Cs at 3.02 and 3.22 Å", "F2": "1 Te at 1.96 Å, 1 K at 2.77 Å and 1 Cs at 2.98 Å"}, "lowest_mixture_of_other_formulas": [{"formula": "CsTeF5", "space_group": "Pnma", "share_of_atoms": 0.778, "formation_energy_eV_per_atom": -2.588, "structure_is_from": "the Materials Project"}, {"formula": "KF", "space_group": "Fm-3m", "share_of_atoms": 0.222, "formation_energy_eV_per_atom": -2.929, "structure_is_from": "the Materials Project"}], "energy_above_that_mixture_meV_per_atom": 32}, "notes_on_the_results": {"notes": ["No moments survive from a start with parallel spins.", "The band gap is indirect, from A to M. The least direct gap lies at M."]}, "run_times": {"relaxation_and_ground_state": ["The learned potential PET-MAD, first guess at the structure, which DFT may not use (9 atoms): 16 s on 4 vCPUs (Intel Xeon).", "r²SCAN single point, 3 runs (9 atoms): from 8 s (36 k-points) to 18 s (48 k-points, spin-polarised) on 4 vCPUs (Intel Xeon), summing to 41 s.", "r²SCAN relaxation (9 atoms, 48 k-points, 9 steps): 17 s on 4 vCPUs (Intel Xeon).", "r²SCAN single point with band energies, 2 runs (9 atoms, 48 k-points): 16 s (bands at 38 k-points) and 39 s (bands at 74 k-points) on 4 vCPUs (Intel Xeon).", "r²SCAN+SOC single point with band energies (9 atoms, 36 k-points, bands at 9 k-points): 22 s on 4 vCPUs (Intel Xeon).", "r²SCAN+SOC single point with band energies (9 atoms, 36 k-points, with a search for the band edges over many further k-points): 11 s on 16 vCPUs (Intel Xeon).", "Together these used 13 vCPU-minutes."]}}